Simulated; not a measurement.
{"material": "amorphous Hf₉₅Si₅ oxynitride with 50% N", "nominal_atomic_percent": {"Hf": 36.54, "N": 30.77, "O": 30.77, "Si": 1.92}, "how_its_cells_were_made": "The learned potential PET-MAD-S 1.6 cooled 6 melts of about 104 atoms (starting temperature 4300 to 4500 K) at 94 to 300 K/ps, with its pressure corrected to DFT's, to 45% of their starting temperature, and then to 300 K in a few ps. VASP, in r²SCAN+rVV10 without spin, then relaxed each glass's atoms and volume at 0 K. Springs kept the hot anions from pairing. So fast a quench leaves more disorder than a real glass has, and the composition may really crystallise or unmix.", "cells": 6, "density": {"method": "The volume that VASP's r²SCAN+rVV10 gave after the learned potential's quench.", "known_error": "It was 4% from the measured density (root mean square) in 45 oxide glasses and dense films.", "g_per_cm3": 9.96}, "thermal_conductivity": {"method": "Calculated by the harmonic theory of Allen and Feldman, in r²SCAN+rVV10 without spin, by our plane-wave PAW DFT code. That relaxed each cell's atoms again at its volume, to 0.003 eV/Å, and found its force constants by perturbation theory, at 500 eV and Γ. They were interpolated to 4×4×4 wavevectors, with the long-ranged forces of the Born charges. A mode's diffusivity sums its couplings to the others by the heat flux, and we gave that sum's delta function a Gaussian's standard deviation of 1.1 meV, which is four spacings of the lower half of the modes. The modes have Bose–Einstein statistics, and the structure is frozen at every temperature. Anharmonicity, the long free paths of sound waves, any electrons' heat and a film's interfaces are left out.", "known_error": "It usually reads low, and it failed its check on films. For about 55 bulk oxide glasses at room temperature, it gave a median 0.8 of the measured value, and 0.65 to 1.1 for eight in ten. About a quarter of those were measured as diffusivities, which we multiplied by our own heat capacities. For 19 oxide and nitride films the median was 0.8 too, but that range was 0.5 to 1.6, and it predicted the changes between one laboratory's films no better than assuming none. In–Zn and In–Ga–Zn oxides read 0.45 to 0.75, and no oxide of Hf or Zr could be checked. Other temperatures are nearly unchecked, and the cold values can be much lower still, as Si₃N₄'s was at 100 K.", "numerical_tests": "In tests on three to fourteen oxide cells each, other k-points, a higher cutoff or HSE06 moved the value at 300 K by under 2%. Twice the atoms moved Al₂O₃'s by 2%, and SiO₂'s by −1 ± 8%. VASP's force constants, with our own sum, agreed within 3% in two cells.", "cautions": ["Some of these results are doubtful; see the notes after them."], "at_300_k_w_per_m_k": 0.835, "its_standard_error_over_the_cells": 0.007, "by_cell_at_300_k_w_per_m_k": {"1": 0.81, "2": 0.825, "3": 0.856, "4": 0.831, "5": 0.84, "6": 0.847}, "thermal_diffusivity_at_300_k_mm2_per_s": 0.337, "by_temperature_w_per_m_k": {"100 K": 0.413, "150 K": 0.562, "200 K": 0.681, "250 K": 0.77, "300 K": 0.835, "400 K": 0.918, "500 K": 0.965, "600 K": 0.993}, "notes_on_the_results": {"cautions": ["In cell 3, some interpolated modes away from Γ are imaginary, and are left out."]}}, "minimum_thermal_conductivity": {"method": "Cahill and Pohl's formula, for comparison, with the speeds of sound from Voigt's averages of VASP's r²SCAN+rVV10 elastic constants. For those a learned potential proposed how the ions follow a strain.", "known_error": "For about 75 oxides and nitrides, the value at 300 K was a median 1.0 times the measured one, and 0.7 to 1.6 for eight in ten. Such cells' Young's moduli average about a fifth under the measured ones, so the speeds are probably a tenth low.", "longitudinal_and_transverse_speeds_km_per_s": [4.96, 2.58], "at_300_k_w_per_m_k": 0.94, "at_high_temperature_w_per_m_k": 1.0}, "thermodynamics": {"method": "Our harmonic sums over the same r²SCAN+rVV10 modes of our DFT code, at constant volume.", "known_error": "They weren't checked against measurements. They leave out anharmonicity, expansion, the glass transition and the configurational entropy.", "heat_capacity_j_per_g_k": {"100 K": 0.108, "150 K": 0.157, "200 K": 0.196, "250 K": 0.226, "300 K": 0.248, "400 K": 0.278, "500 K": 0.295, "600 K": 0.305}, "vibrational_entropy_at_300_k_j_per_k_and_mole_of_atoms": 20.4, "zero_point_energy_mev_per_atom": 69.5}, "vibrations": {"method": "Our sums over the same harmonic r²SCAN+rVV10 modes and Allen–Feldman diffusivities of our DFT code, with the cells pooled. A participation ratio is 1 where all atoms share a mode's energy equally.", "known_error": "They weren't checked against measurements. In four cells of various glasses, VASP's wavenumbers agreed within about 5 cm⁻¹ (root mean square). So small a cell describes the lowest band poorly, and overstates a localised mode's participation ratio.", "columns": ["per cent of the modes", "their mean diffusivity in mm²/s", "per cent of the conductivity at 300 K", "their mean participation ratio at Γ", "per cent of the infrared intensity at Γ, by the Born charges of every cell"], "by_wavenumber_per_cm": {"0 to 100": [10.7, 0.512, 21.5, 0.23, 1.1], "100 to 200": [21.1, 0.359, 28.8, 0.27, 4.0], "200 to 300": [12.3, 0.213, 9.3, 0.28, 15.4], "300 to 400": [11.8, 0.317, 11.7, 0.28, 29.5], "400 to 500": [13.0, 0.346, 12.3, 0.3, 19.6], "500 to 600": [12.3, 0.312, 8.8, 0.29, 15.3], "600 to 700": [8.2, 0.313, 4.8, 0.27, 6.7], "700 to 800": [6.7, 0.239, 2.4, 0.19, 4.0], "800 to 900": [2.9, 0.093, 0.3, 0.07, 2.6], "900 to 1000": [0.8, 0.044, 0.0, 0.03, 1.2], "1000 to 1100": [0.2, 0.014, 0.0, 0.02, 0.5], "1100 to 1200": [0.1, 0.02, 0.0, 0.02, 0.1]}}, "dielectric_response": {"method": "Perturbation theory in r²SCAN+rVV10 by our DFT code, on a shifted 2×2×2 mesh, with the ions' part from the harmonic modes at Γ. One soft mode can dominate that part in a cell, so these are medians over every cell.", "known_error": "These weren't themselves checked against measurements. In 356 oxide cells both constants were a median 2% above those of a method in VASP, whose static constant erred by about 25% against measured oxides. That one was 1.6 to 1.8 times too high for five of nine films with much La or Zr, and only 0.4 to 0.6 of the four highest measured constants, those of Nb₂O₅, SrTa₂O₆, LaLuO₃ and a bismuth borate.", "electronic_dielectric_constant": 6.07, "static_dielectric_constant": 25.8, "mean_born_charges_e": {"Hf": 4.91, "N": -3.33, "O": -2.73, "Si": 3.47}}, "notes_on_the_results": {"remarks": ["1 of the 6 melts showed Bragg peaks at first, and ended amorphous only when cooled again, faster."]}, "run_times": ["r²SCAN+rVV10 relaxation, perturbation theory with a field and Allen–Feldman sums in our DFT code, 6 runs (104 atoms): 1,001 to 1,358 s each on 16 vCPUs (AMD EPYC)."]}